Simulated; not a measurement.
{"formula": "Ba3Sr2Ti5O15", "space_group": "C2/m", "property": "the band gap in LAK, TASK, mTASK or HLE17, semilocal stand-ins for a hybrid", "method": {"name": "a meta-GGA made for gaps, starting from the crystal as relaxed in r²SCAN", "program": "VASP 6.6.1", "settings": {"functional": "TASK"}, "run_in": "TASK", "in_general": "Each meta-GGA is self-consistent on the ground state's structure and magnetic order, without spin–orbit coupling. Against measured gaps, our mean signed errors for s–p semiconductors and for insulators over 4.5 eV were: TASK +0.1 and −0.5 eV, mTASK +0.4 and +0.5, LAK −0.2 and −2.4, HLE17 −0.3 and −1.7, and r²SCAN −0.6 and −2.5. All were low for oxides with empty d shells, and TASK averaged −0.7 in oxides and fluorides. VASP gives the levels, and our own scripts find the band edges. Any check in GPAW calls Libxc through a wrapper of our own for LAK and HLE17, and makes some of its PAW files afresh.", "caveats": ["The real crystal has Ba and Sr at random. This is an ordered model of it, in a supercell of five formula units, which isn't cubic."]}, "structure": {"cell": {"a": 16.79, "b": 5.602, "c": 6.861, "beta": 105.8}, "sites": [["Ba", "2a", 0, 0, 0], ["Ba", "4i", 0.4002, 0, 0.6016], ["Sr", "4i", 0.1997, 0, 0.8006], ["Ti", "2c", 0, 0, 0.5], ["Ti", "4i", 0.2011, 0, 0.2999], ["Ti", "4i", 0.3978, 0, 0.0995], ["O", "2b", 0, 0.5, 0], ["O", "4f", 0.25, 0.25, 0.5], ["O", "4i", 0.1006, 0, 0.3996], ["O", "4i", 0.2994, 0, 0.1989], ["O", "8j", 0.0523, 0.2475, 0.7002], ["O", "8j", 0.1533, 0.2504, 0.0971]], "relaxed_in": "r²SCAN", "starting_structure": "a guess, made by putting Sr on some of the Ba sites of a supercell of BaTiO3"}, "values": {"band_gap_in_TASK_in_eV": 2.58, "excess_of_the_least_direct_gap_over_the_band_gap_in_TASK_in_eV": 0.11}, "notes_on_the_results": {"notes": ["Band gap in TASK, by VASP, on the structure that r²SCAN gave: 2.58 eV, indirect, from the zone-boundary point k = (1, 0, −0.5) to Γ. The least direct gap is 2.69 eV, at a point near k = (0.1, 0.06, 0.12). Here k is in the reciprocal axes of the conventional cell.", "Band gap in r²SCAN itself, by our DFT code in the ground state: 2.20 eV, indirect, from the zone-boundary point k = (1, 0, −0.5) to Γ."]}, "run_times": {"this_calculation": ["VASP, TASK ground state and band-edge search (25 atoms, 36 k-points): 31 min on 16 vCPUs (Intel Xeon)."]}}